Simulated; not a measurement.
{"material": "amorphous SiO₂/largely crystalline HfO₂ with an oxide layer of Ti, at 3.6×10¹⁴ cations/cm²", "family": "thinner and thicker dipole layers between amorphous silica and largely crystalline hafnia", "design": {"dopant": "Ti", "codopant": null, "share": 50, "cations": 4}, "added_cations_1e14_per_cm2": {"Ti": 3.63}, "method": "Learned potentials made this structure. NEP89 quenched the two films, and PET-MAD relaxed them, and then, with every mass set to 25 u, melted the middle of the stack at 5000 K, held it at 3200 K for 4.5 ps, cooled it to 1400 K in 9 ps and then to 100 K, and relaxed it. r²SCAN at 500 eV (PAW, Γ point, dipole correction) then relaxed it for up to 12 steps, towards 0.12 eV/Å. Atoms tagged 0 stayed where the potentials put them, and those tagged 2 moved as one body. The undoped stacks' and crystalline oxides' values were calculated beforehand in the DFT code, with the same PAW files. A threshold shift is the vacuum step of a blank, which is the same stack with a layer of HfO₂, less this stack's. The blank's layer has as many cations as this one. What HSE06 adds to the blank is taken from a blank with eight. No cell was tested for whether bonds still join the silica to the hafnia.", "check_against_measurements": "At this dose the method failed its check. With La, Al and Y, mean shifts from the blank were 0.165 V off, where predicting no shift gives 0.166, though the three came out in the measured order. From the stack with no layer, which wasn't the check's zero, they were 0.05 V off. The measured values were interpolated or scaled from other doses, and the other elements and quantities are unchecked at this one. Measured with Ti alone, in other stacks: about +0.25 V for 1 nm of its oxide (Maeng et al., Applied Physics Letters 96, 082905, 2010).", "limits": "There is no silicon channel, gate metal or fixed charge, and the layer was put at the interface by hand. The potentials have no explicit long-range electrostatics. PET-MAD's energies favour large dipoles more than r²SCAN's do, so it probably exaggerates differences between layers. The slab's free faces can set its gap. The melt's height is fixed by an assumed volume for each oxide, which the added thickness mostly repeats.", "note": "This is one small glass. Its step scatters from glass to glass by 0.6 to 1.2 V, depending on the layer, so only the mean of many is a prediction. A state's shares are as the DFT code divides it among the atoms, and another division would give other shares.", "zero_of_the_shifts": "The blank only adds HfO₂ to HfO₂, which should shift nothing, yet its vacuum step lies 0.21 ± 0.05 V from that of the stack with no layer, for an unknown cause. So the zero of these shifts is unsure by about that much, and those from the blank were mostly more negative than the measured ones. This layer's mean shift is negative from the blank and positive from the stack with no layer, so the calculation doesn't show which way it moves a threshold.", "threshold_shift_of_all_cells_V": {"mean": -0.083, "standard_error": 0.065, "cells": 126, "mean_from_the_stack_with_no_layer": 0.122}, "r2SCAN": {"vacuum_step_hafnia_less_silica_eV": -1.427, "slab_gap_eV": 3.208, "highest_filled_state_shares": {"O": 0.95, "Si": 0.0, "Hf": 0.05, "Ti": 0.0}, "lowest_empty_state_shares": {"O": 0.2, "Si": 0.01, "Hf": 0.02, "Ti": 0.77}, "threshold_shift_V": -0.458, "largest_force_left_eV_per_angstrom": 0.084, "dopants": {"Ti": {"effective_coordination_number": 4.03, "oxygen_bond_angstrom": 1.846, "share_of_its_oxygens_on_Si": 0.6, "share_of_its_oxygens_on_Hf": 0.47}}, "Si_O_Si_bridges": 41, "oxygens_on_one_Si": 14, "O_O_bonds": 0}, "structure_from_the_learned_potentials": {"cell_angstrom": [10.5, 10.5, 29.0], "elements": "O O Si O Si Si Si O O O O Si O O O O O O O Si O Si O Si O Si Si O O Si O Si O O O O O Si O O Si O Si Si O O Si O O O O Si Si O O O Si O Si O O O O O O O O Si O Si Si O Hf O O Hf O Hf O O Hf O Hf O O O O O Hf Hf O O Hf O O O O Hf O O Hf O O O O O O O Hf Hf O O O O Hf O Hf O Hf Hf O O Hf Hf Hf O O Hf O O Hf O Hf O O O O Hf O Hf O O O O Ti Ti O Ti O O O Ti O O O O", "tags": "011100011011011010010101011011011011110001000101111110110001100010011101221111111222212112211211212112111122122121222221122211212222211122112121111111111111", "positions_angstrom": [[1.367, 3.552, 9.478], [0.094, 7.66, 11.745], [6.96, 4.765, 9.96], [5.575, 3.805, 14.424], [2.68, 0.043, 7.683], [1.785, 3.06, 7.981], [7.221, 2.867, 6.366], [3.138, 2.525, 10.675], [8.494, 6.448, 12.782], [1.906, 1.447, 7.914], [4.134, 0.398, 11.709], [6.99, 6.842, 12.242], [5.672, 4.278, 9.07], [3.484, 2.546, 13.125], [5.861, 6.658, 13.395], [3.459, 10.0, 9.029], [3.8, 2.51, 15.539], [0.466, 3.497, 7.056], [2.461, 7.602, 9.008], [2.786, 2.376, 16.727], [6.526, 1.433, 5.965], [3.137, 9.718, 12.206], [8.234, 2.994, 7.719], [7.717, 9.784, 11.013], [9.153, 5.465, 6.989], [5.469, 7.216, 14.863], [6.576, 9.993, 15.6], [6.089, 9.77, 7.199], [5.612, 2.666, 11.768], [4.164, 1.989, 11.779], [8.081, 5.749, 9.307], [0.236, 9.217, 11.333], [0.562, 2.191, 11.739], [5.876, 3.805, 6.579], [8.23, 3.543, 16.141], [1.513, 9.916, 12.051], [6.47, 5.736, 11.174], [1.661, 3.15, 10.995], [10.291, 7.312, 8.302], [7.688, 7.738, 7.777], [4.943, 3.433, 7.89], [7.099, 8.396, 11.651], [8.811, 6.591, 8.11], [9.366, 3.856, 6.836], [3.839, 0.305, 6.535], [3.63, 8.495, 11.205], [5.399, 0.698, 6.931], [2.865, 4.718, 14.333], [0.589, 6.097, 13.739], [8.203, 2.649, 12.873], [3.336, 9.748, 13.812], [9.956, 7.088, 13.112], [7.191, 2.34, 11.635], [5.242, 8.067, 8.989], [7.666, 3.39, 10.489], [2.892, 3.718, 17.662], [3.756, 8.474, 9.56], [8.5, 3.417, 5.447], [6.584, 8.789, 8.366], [1.723, 4.486, 11.942], [9.849, 8.284, 14.182], [1.533, 9.385, 7.386], [3.312, 3.668, 7.68], [7.314, 9.8, 9.415], [6.718, 1.097, 15.219], [0.505, 9.265, 9.779], [5.182, 1.82, 8.122], [1.426, 4.742, 13.515], [7.158, 0.727, 11.468], [3.984, 3.519, 14.287], [1.046, 8.33, 8.565], [9.279, 9.922, 11.517], [8.444, 9.597, 22.019], [4.946, 0.532, 23.546], [0.073, 6.758, 17.66], [1.523, 10.433, 18.019], [1.467, 9.288, 19.781], [4.954, 5.392, 17.83], [9.501, 1.423, 17.666], [4.794, 9.288, 19.975], [8.324, 10.355, 18.19], [10.191, 5.465, 21.737], [1.439, 4.346, 22.023], [3.194, 0.209, 21.734], [3.192, 5.456, 21.728], [8.523, 6.705, 16.25], [10.194, 0.214, 21.726], [8.142, 3.948, 19.339], [1.472, 5.274, 18.28], [6.693, 6.932, 23.119], [1.441, 0.531, 23.547], [4.934, 6.793, 19.479], [5.014, 10.48, 18.414], [1.439, 2.973, 23.497], [1.672, 4.151, 19.895], [1.535, 9.322, 16.051], [4.938, 2.974, 23.501], [8.729, 5.368, 17.764], [3.191, 2.93, 21.541], [6.624, 9.051, 18.188], [6.466, 2.909, 19.356], [8.44, 5.785, 23.553], [10.174, 9.329, 17.886], [1.531, 1.366, 19.372], [10.465, 4.18, 17.321], [3.259, 9.229, 17.92], [10.192, 8.188, 21.54], [6.692, 8.186, 21.536], [6.808, 7.586, 19.501], [10.193, 6.935, 23.125], [4.942, 5.783, 23.542], [8.714, 6.717, 19.451], [10.194, 2.938, 21.539], [4.796, 1.536, 19.729], [3.193, 6.93, 23.116], [3.192, 8.182, 21.532], [10.194, 1.681, 23.121], [6.694, 0.213, 21.729], [6.693, 1.679, 23.124], [3.023, 2.585, 19.555], [5.817, 3.463, 17.336], [8.444, 0.531, 23.547], [1.442, 9.596, 22.018], [3.193, 1.679, 23.125], [10.332, 7.928, 19.475], [6.806, 5.952, 18.232], [8.442, 8.226, 23.492], [3.209, 7.84, 19.436], [4.942, 8.224, 23.49], [8.444, 2.973, 23.494], [4.942, 4.342, 22.022], [6.693, 5.461, 21.731], [8.443, 4.348, 22.024], [1.31, 1.824, 16.484], [9.772, 1.43, 14.81], [8.548, 9.321, 19.907], [1.445, 8.225, 23.491], [4.944, 9.596, 22.018], [4.88, 4.144, 19.731], [9.74, 8.178, 16.116], [1.445, 5.784, 23.548], [1.461, 6.742, 19.771], [6.688, 2.934, 21.544], [0.412, 3.611, 14.12], [9.952, 2.292, 13.266], [3.29, 9.224, 15.558], [3.885, 7.627, 15.106], [9.958, 2.512, 16.37], [8.127, 9.684, 16.235], [6.823, 1.151, 18.324], [5.56, 6.126, 16.039], [6.582, 2.9, 15.708], [5.061, 10.065, 16.3], [6.374, 8.618, 14.767], [3.383, 1.194, 17.666], [3.118, 6.346, 17.832]]}, "structure_after_r2SCAN": {"cell_angstrom": [10.5, 10.5, 29.0], "elements": "O O Si O Si Si Si O O O O Si O O O O O O O Si O Si O Si O Si Si O O Si O Si O O O O O Si O O Si O Si Si O O Si O O O O Si Si O O O Si O Si O O O O O O O O Si O Si Si O Hf O O Hf O Hf O O Hf O Hf O O O O O Hf Hf O O Hf O O O O Hf O O Hf O O O O O O O Hf Hf O O O O Hf O Hf O Hf Hf O O Hf Hf Hf O O Hf O O Hf O Hf O O O O Hf O Hf O O O O Ti Ti O Ti O O O Ti O O O O", "tags": "011100011011011010010101011011011011110001000101111110110001100010011101221111111222212112211211212112111122122121222221122211212222211122112121111111111111", "positions_angstrom": [[1.367, 3.552, 9.478], [0.067, 7.798, 11.901], [6.949, 4.787, 9.983], [5.49, 3.683, 14.672], [2.68, 0.043, 7.683], [1.785, 3.06, 7.981], [7.221, 2.867, 6.366], [3.226, 2.701, 10.734], [8.503, 6.481, 12.854], [1.906, 1.447, 7.914], [4.128, 0.472, 11.619], [6.993, 6.861, 12.314], [5.672, 4.278, 9.07], [3.509, 2.476, 13.214], [5.882, 6.634, 13.492], [3.459, 10.0, 9.029], [3.512, 2.474, 15.636], [0.466, 3.497, 7.056], [2.461, 7.602, 9.008], [2.668, 2.297, 16.94], [6.526, 1.433, 5.965], [3.156, 9.788, 12.15], [8.234, 2.994, 7.719], [7.704, 9.805, 11.02], [9.153, 5.465, 6.989], [5.366, 7.151, 14.954], [6.485, 9.915, 15.78], [6.089, 9.77, 7.199], [5.662, 2.71, 11.898], [4.203, 2.055, 11.827], [8.081, 5.749, 9.307], [0.235, 9.295, 11.338], [0.65, 2.242, 11.799], [5.876, 3.805, 6.579], [8.095, 3.455, 16.41], [1.531, 9.996, 12.021], [6.49, 5.774, 11.206], [1.7, 3.221, 11.012], [10.291, 7.312, 8.302], [7.688, 7.738, 7.777], [4.943, 3.433, 7.89], [7.108, 8.422, 11.712], [8.811, 6.591, 8.11], [9.366, 3.856, 6.836], [3.839, 0.305, 6.535], [3.636, 8.53, 11.198], [5.399, 0.698, 6.931], [2.89, 4.725, 14.326], [0.644, 6.154, 13.757], [8.287, 2.635, 12.867], [3.421, 9.811, 13.742], [9.954, 7.127, 13.231], [7.226, 2.357, 11.666], [5.242, 8.067, 8.989], [7.658, 3.417, 10.514], [2.795, 3.647, 17.865], [3.756, 8.474, 9.56], [8.5, 3.417, 5.447], [6.584, 8.789, 8.366], [1.739, 4.58, 11.923], [9.794, 8.164, 14.456], [1.533, 9.385, 7.386], [3.312, 3.668, 7.68], [7.314, 9.8, 9.415], [6.646, 1.007, 15.412], [0.505, 9.265, 9.779], [5.182, 1.82, 8.122], [1.464, 4.8, 13.503], [7.135, 0.751, 11.461], [3.908, 3.448, 14.414], [1.046, 8.33, 8.565], [9.273, 9.996, 11.485], [8.322, 9.417, 22.255], [4.824, 0.352, 23.782], [-0.147, 6.614, 17.878], [1.455, 10.318, 18.2], [1.298, 9.138, 20.011], [4.78, 5.296, 17.971], [9.347, 1.302, 17.866], [4.781, 9.065, 20.214], [8.222, 10.232, 18.413], [10.07, 5.285, 21.974], [1.318, 4.166, 22.259], [3.072, 0.029, 21.971], [3.07, 5.276, 21.964], [8.263, 6.494, 16.436], [10.072, 0.034, 21.963], [7.982, 3.832, 19.579], [1.319, 5.147, 18.52], [6.572, 6.752, 23.356], [1.32, 0.351, 23.784], [4.752, 6.607, 19.671], [4.9, 10.327, 18.664], [1.317, 2.793, 23.733], [1.564, 4.003, 20.117], [1.755, 9.594, 16.175], [4.817, 2.794, 23.737], [8.545, 5.228, 18.035], [3.07, 2.75, 21.777], [6.527, 8.922, 18.397], [6.32, 2.759, 19.591], [8.319, 5.605, 23.79], [10.088, 9.178, 18.013], [1.495, 1.213, 19.583], [10.315, 4.061, 17.558], [3.157, 9.154, 18.288], [10.07, 8.008, 21.776], [6.571, 8.006, 21.773], [6.589, 7.457, 19.729], [10.072, 6.755, 23.362], [4.821, 5.603, 23.778], [8.519, 6.621, 19.674], [10.072, 2.758, 21.776], [4.696, 1.354, 19.991], [3.072, 6.75, 23.352], [3.071, 8.002, 21.768], [10.073, 1.501, 23.357], [6.573, 0.033, 21.966], [6.572, 1.499, 23.361], [2.947, 2.473, 19.771], [5.646, 3.337, 17.554], [8.322, 0.351, 23.783], [1.321, 9.416, 22.255], [3.072, 1.499, 23.361], [10.177, 7.819, 19.691], [6.62, 5.83, 18.414], [8.321, 8.046, 23.729], [3.045, 7.694, 19.684], [4.82, 8.044, 23.726], [8.323, 2.793, 23.731], [4.821, 4.161, 22.258], [6.572, 5.281, 21.967], [8.322, 4.168, 22.261], [1.172, 1.767, 16.811], [9.776, 1.537, 14.94], [8.478, 9.237, 20.129], [1.323, 8.045, 23.728], [4.822, 9.415, 22.255], [4.742, 3.975, 19.957], [9.429, 7.963, 16.348], [1.323, 5.604, 23.785], [1.285, 6.597, 19.993], [6.566, 2.754, 21.78], [0.439, 3.684, 14.103], [10.022, 2.315, 13.335], [3.357, 9.325, 15.49], [3.798, 7.636, 15.09], [9.837, 2.422, 16.614], [7.989, 9.561, 16.451], [6.71, 1.024, 18.53], [5.353, 6.082, 16.172], [6.471, 2.798, 15.972], [4.983, 9.982, 16.502], [6.279, 8.562, 14.923], [3.35, 1.142, 17.846], [2.931, 6.254, 18.034]]}, "run_times": ["melt and quench of 2 cells with the learned potential PET-MAD, 64 runs (156 atoms): 2,020 to 5,730 s each on 4 vCPUs (AMD EPYC, Intel Xeon).", "r²SCAN relaxation, 128 runs (156 atoms): 102 to 724 s each on 16 vCPUs (AMD EPYC, Intel Xeon).", "HSE06 single point, 4 runs (156 atoms): 364 to 575 s each on 16 vCPUs (AMD EPYC)."]}